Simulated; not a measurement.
{"formula": "Y2Rh2CuSi3", "space_group": "Amm2", "property": "electric field gradients and quadrupole couplings", "method": {"name": "r²SCAN", "program": "dft", "known_error": "In our tests on 74 crystals, 83 quadrupole couplings of various elements lay typically 10% from the measured ones, and within 25% four times in five, though small ones can be far off."}, "notes": ["The gradients are for atoms at rest. Vzz is the tensor's principal value of largest size. A coupling is the size of eQVzz/h, for the isotope's tabulated quadrupole moment Q (Stone, IAEA, INDC(NDS)-0833, 2021). A site's number counts its element's sites in the structure's order."], "values": {"sites": {"Y1": {"Vzz_1e21_V_per_m2": -2.67, "asymmetry": 0.43}, "Y2": {"Vzz_1e21_V_per_m2": -1.51, "asymmetry": 0.13}, "Rh1": {"Vzz_1e21_V_per_m2": -0.4, "asymmetry": 0.48}, "Rh2": {"Vzz_1e21_V_per_m2": -1.18, "asymmetry": 0.56}, "Cu": {"Vzz_1e21_V_per_m2": 3.56, "asymmetry": 0.42, "Vzz_axis": "along b", "isotope": "63Cu", "quadrupole_coupling_size_MHz": 18.9, "highest_NQR_line_MHz": 9.74}, "Si1": {"Vzz_1e21_V_per_m2": -1.1, "asymmetry": 0.1}, "Si2": {"Vzz_1e21_V_per_m2": 0.84, "asymmetry": 0.29}, "Si3": {"Vzz_1e21_V_per_m2": 1.74, "asymmetry": 0.79}}}, "structure": {"cell": {"a": 4.041, "b": 4.026, "c": 16.835}, "sites": [["Y", "2a", 0, 0, 0], ["Y", "2b", 0.5, 0, 0.2058], ["Rh", "2a", 0, 0, 0.3529], ["Rh", "2b", 0.5, 0, 0.8522], ["Cu", "2a", 0, 0, 0.6365], ["Si", "2a", 0, 0, 0.7755], ["Si", "2b", 0.5, 0, 0.4284], ["Si", "2b", 0.5, 0, 0.5709]], "relaxed_in": "r²SCAN", "starting_structure": "a guess, made by putting other elements into another crystal's structure, and relaxing or resizing it with learned potentials"}, "ground_state": {"method": "r²SCAN", "program": "dft", "energy_above_hull_meV_per_atom": 0, "magnetic_order": "none"}, "notes_on_the_results": {"notes": ["By Löwdin's projections, Cu's d orbitals hold 9.67 electrons, and dxy + dx²−y² − (dxz + dyz)/2 − dz² is −0.06, with z along the axis of Vzz. These counts move charge from anions to cations, so they compare only between sites with like neighbours, and to about 0.03 electron. A positive imbalance makes Vzz more positive, but uneven p orbitals, which aren't counted, often outweigh it.", "At Y1, Y2, Rh1, Rh2, Si1, Si2 and Si3, a coarser mesh of k-points may change the gradient by up to a quarter, or by 0.04 × 10²¹ V/m² where it is small."]}, "run_times": {"this_property": ["r²SCAN single point with electric field gradients, 2 runs (8 atoms): 19 s (1,404 k-points) and 34 s (2,940 k-points) on 16 vCPUs (AMD EPYC).", "r²SCAN single point (8 atoms, 576 k-points): 40 s on 4 vCPUs (AMD EPYC).", "Together these used 17 vCPU-minutes."]}}